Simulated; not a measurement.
{"formula": "Pr3AsS5Cl2", "space_group": "Cc", "property": "lattice thermal conductivity", "of": {"temperature_K": 600}, "method": {"name": "the phonons' Boltzmann equation with three-phonon, four-phonon and isotope scattering, and wave-like tunnelling between branches, on forces from r²SCAN", "program": "Our DFT code, phono3py 4.13 and FourPhonon 1.3, with our own scripts for the force constants", "known_error": "In our test of r²SCAN near 300 K on 7 crystals with such strongly damped phonons, it was typically a factor of 1.4 from the measured value, and mostly too low."}, "notes": ["The crystal is taken as perfectly ordered, and any mixing of its elements on one kind of site, as in a solid solution, would usually lower the conductivity, and greatly if their masses differ widely.", "The conductivity is a mean over directions, for the perfect lattice as it is at 0 K, whether or not that survives to this temperature.", "The force constants were fitted to the forces in 142 randomly displaced supercells, with Born charges found by perturbation theory in our DFT code with r²SCAN.", "The strongest bonds set the cubic forces' share, which says little of a loosely held atom.", "The carriers' medians are weighted by the heat that each mode carries, and that of the free path needn't be the product of the other two. These medians follow whichever modes still carry the heat, so more scattering can raise them.", "Branches are counted from the lowest at each wavevector.", "The phonons' mesh has 294 wavevectors, and a listed mode's share of the heat is that of all its equivalent wavevectors together. The modes nearest Γ also stand for the longer waves that the mesh misses, so their shares, and those of the lowest frequencies, depend on the mesh. The four-phonon rates are sampled at random, so the lifetime and share of a mode that is scattered mostly that way can be far off.", "Tunnelling between branches is in the conductivity, and is left out of the shares of the heat and of the medians.", "The 4f levels of Pr, which scatter phonons and hold heat in a real crystal, are left out.", "An element's sites are numbered in the order in which the structure lists them.", "Wavevectors q are in the reciprocal axes of the conventional cell.", "Our tests of these vibrations against measurement had no crystal with a partly filled 4f shell in the core.", "The remaining notes are on the crystal's structure and ground state.", "Pr is calculated as trivalent, with its 4f electrons held in the core, so their moment and levels are left out. Its PAW file is pslibrary's, regenerated with an added f projector that was set by agreement with VASP.", "The gap in r²SCAN is usually too narrow, but the 4f levels that are left out, above all Pr's and Tb's, can really lie inside a wide gap, and make the real one narrower still."], "caution": "Some of these results are doubtful; see the notes after them.", "structure": {"cell": {"a": 22.158, "b": 6.982, "c": 7.1, "beta": 98.95}, "sites": [["Pr", "4a", 0, 0.2025, 0], ["Pr", "4a", 0.1533, 0.208, 0.6494], ["Pr", "4a", 0.2997, 0.2105, 0.1339], ["As", "4a", 0.4536, 0.1902, 0.9435], ["S", "4a", 0.0304, 0.4235, 0.6646], ["S", "4a", 0.0736, 0.0546, 0.3287], ["S", "4a", 0.2295, 0.0553, 0.3947], ["S", "4a", 0.3864, 0.0499, 0.4705], ["S", "4a", 0.4187, 0.4164, 0.1294], ["Cl", "4a", 0.1606, 0.3925, 0.0153], ["Cl", "4a", 0.2845, 0.3993, 0.7682]], "relaxed_in": "r²SCAN", "starting_structure": "a calculated one from the Materials Project"}, "values": {"conductivity_W_per_m_K": 0.64, "conductivity_by_axis_W_per_m_K": {"a": 0.57, "b": 0.62, "c": 0.74}, "isotopically_pure_conductivity_W_per_m_K": 0.64, "conductivity_in_100_nm_grains_W_per_m_K": 0.57, "conductivity_by_axis_within_one_100_nm_grain_W_per_m_K": {"a": 0.52, "b": 0.55, "c": 0.66}, "frequency_below_which_heat_is_carried_in_100_nm_grains_cm-1": {"50%": 35, "90%": 121}, "percent_of_heat_by_the_lowest_three_branches_in_100_nm_grains": 71, "lattice_thermal_diffusivity_mm2_per_s": 0.39, "isochoric_heat_capacity_MJ_per_m3_K": 1.65, "heat_carriers": {"median_free_path_nm": 12, "median_speed_km_per_s": 2.3, "median_lifetime_ps": 4.9, "percent_of_heat_capacity_that_carries_half_the_heat": 0.27}, "frequency_below_which_heat_is_carried_cm-1": {"50%": 33, "90%": 100}, "percent_of_heat_by_frequency_cm-1": {"0 to 20": 18, "20 to 40": 45, "40 to 60": 17, "60 to 80": 6, "80 to 100": 4, "100 to 120": 2, "120 to 140": 1, "140 to 160": 1, "160 to 180": 0, "180 to 200": 0, "over 200": 5}, "percent_of_heat_by_branch": {"1": 18, "2": 31, "3": 27, "4": 3, "5": 3, "6": 1, "7 to 66": 17}, "modes_that_carry_the_most_heat": [{"branch": 3, "at": "q = (0, 1/7, 0)", "equivalent_wavevectors": 2, "frequency_cm-1": 30, "speed_km_per_s": 4.3, "lifetime_ps": 12, "percent_of_heat": 6.6}, {"branch": 3, "at": "q = (0, 0, 1/7)", "equivalent_wavevectors": 2, "frequency_cm-1": 31, "speed_km_per_s": 4.4, "lifetime_ps": 9.9, "percent_of_heat": 5.3}, {"branch": 2, "at": "q = (1/3, 0, 0)", "equivalent_wavevectors": 2, "frequency_cm-1": 13, "speed_km_per_s": 2.5, "lifetime_ps": 36, "percent_of_heat": 4.1}, {"branch": 3, "at": "q = (0, 1/7, 1/7)", "equivalent_wavevectors": 4, "frequency_cm-1": 44, "speed_km_per_s": 4.1, "lifetime_ps": 5.0, "percent_of_heat": 3.9}, {"branch": 3, "at": "q = (1/3, 0, −1/7)", "equivalent_wavevectors": 2, "frequency_cm-1": 33, "speed_km_per_s": 4.1, "lifetime_ps": 8.5, "percent_of_heat": 3.4}, {"branch": 2, "at": "q = (1/3, 1/7, 0)", "equivalent_wavevectors": 4, "frequency_cm-1": 22, "speed_km_per_s": 2.5, "lifetime_ps": 12, "percent_of_heat": 3.4}, {"branch": 2, "at": "q = (0, 0, 1/7)", "equivalent_wavevectors": 2, "frequency_cm-1": 17, "speed_km_per_s": 2.5, "lifetime_ps": 17, "percent_of_heat": 3.1}, {"branch": 1, "at": "q = (0, 0, 1/7)", "equivalent_wavevectors": 2, "frequency_cm-1": 16, "speed_km_per_s": 2.4, "lifetime_ps": 18, "percent_of_heat": 2.9}], "heat_capacity_weighted_anharmonic_linewidth_percent_of_frequency": 5.9, "cubic_forces_at_classical_thermal_displacements_percent_of_harmonic": 25, "four_phonon_percent_of_heat_carrying_phonons_scattering": 23, "tunnelling_percent_of_conductivity": 41}, "ground_state": {"method": "r²SCAN", "program": "our DFT code", "energy_above_hull_meV_per_atom": 0, "magnetic_order_without_4f_moments": "none"}, "notes_on_the_results": {"notes": ["The conductivity would be 20% higher without four-phonon scattering, and unchanged in the relaxation-time approximation.", "Our own correction for the longest sound waves, which phono3py's mesh samples poorly, gives 12% of the conductivity.", "The grains' walls are taken to scatter every phonon. The conductivity in grains includes 0.27 W/(m K) of tunnelling, which was calculated again with the walls' scattering added to the modes' widths. The values by axis within one grain include tunnelling.", "Tunnelling isn't calculated again for the mean values without four-phonon scattering and with one isotope of each element, but is held at 0.27 W/(m K).", "By the fitted force constants, the lowest optical mode at Γ is 51 cm⁻¹, with 68% of its kinetic energy on Pr (32% on Pr1 and 32% on Pr3), 13% on Cl and 13% on S; and the lowest mode of the waves that double the cell, at the zone-boundary point q = (1, 0, 0), is 25 cm⁻¹, moving the atoms mostly along b, with 53% of its kinetic energy on Pr (33% on Pr1 and 15% on Pr3), 24% on S and 18% on As. Under 40 cm⁻¹ the fit can be off by tens of cm⁻¹, and can hide a weak instability. A mode can be low because its atoms are heavy, so these shares needn't show which atom is held most loosely.", "At 600 K its phonons are strongly damped. Heat then also shifts their frequencies, which is left out, and can change the value by a third or more.", "A separate calculation of its harmonic spectrum, by frozen waves, found no imaginary mode at its own wavevectors."]}, "run_times": {"this_property": ["Drawing of randomly displaced supercells: 3 s on 4 vCPUs (Intel Xeon).", "Our DFT code, r²SCAN single point, 124 runs: from 6 s (66 atoms, 4 k-points) to 44 s (110 atoms, 4 k-points) on 16 vCPUs, summing to 35 min.", "Our DFT code, r²SCAN single point, 22 runs: from 34 s to 48 s (both of those: 66 atoms, 2 k-points) on 4 vCPUs (Intel Xeon), summing to 14 min.", "Our DFT code, r²SCAN DFPT permittivity and Born charges with their ground state (22 atoms, 32 k-points, 128-point k-mesh for the field's response in a reduced basis): 6.6 min on 16 vCPUs (Intel Xeon).", "phono3py and FourPhonon, phonon Boltzmann transport with three-phonon scattering and randomly sampled four-phonon processes, after a fit of force constants to given forces (22 atoms, 294 three-phonon q-points): 16 min on 16 vCPUs (Intel Xeon).", "Together these used 16 vCPU-hours."]}}